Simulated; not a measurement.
{"formula": "Rb2CaCd2O4", "space_group": "C2/m", "property": "lattice thermal conductivity", "of": {"temperature_K": 300}, "method": {"name": "the phonons' Boltzmann equation with three-phonon, four-phonon and isotope scattering, and wave-like tunnelling between branches, on forces from r²SCAN", "program": "The DFT code, phono3py 4.13 and FourPhonon 1.3, with our own scripts for the force constants", "known_error": "In our test of r²SCAN near 300 K on 44 crystals that are bonded in three dimensions, it lay typically 13% above single crystals' measured values and 50% above polycrystals', and one in ten was off by a factor of 2."}, "notes": ["The crystal is taken as perfectly ordered, and any mixing of its elements on one kind of site, as in a solid solution, would usually lower the conductivity, and greatly if their masses differ widely.", "The conductivity is a mean over directions, for the perfect lattice as it is at 0 K, whether or not that survives to this temperature.", "The force constants were fitted to the forces in 158 randomly displaced supercells, with Born charges found by perturbation theory with r²SCAN.", "The strongest bonds set the cubic forces' share, which says little of a loosely held atom.", "The carriers' medians are weighted by the heat that each mode carries, and that of the free path needn't be the product of the other two. These medians follow whichever modes still carry the heat, so more scattering can raise them.", "Branches are counted from the lowest at each wavevector.", "The phonons' mesh has 1,050 wavevectors, and a listed mode's share of the heat is that of all its equivalent wavevectors together. The modes nearest Γ also stand for the longer waves that the mesh misses, so their shares, and those of the lowest frequencies, depend on the mesh.", "Tunnelling between branches is in the conductivity, and is left out of the shares of the heat and of the medians.", "Wavevectors q are in the reciprocal axes of the conventional cell.", "The remaining notes are on the crystal's structure and ground state.", "The gap of an oxide of Zn, Cd, In or tetravalent Sn in r²SCAN is often half the real one."], "structure": {"cell": {"a": 13.093, "b": 3.683, "c": 9.131, "beta": 129.7}, "sites": [["Rb", "4i", 0.1753, 0, 0.7829], ["Ca", "2a", 0, 0, 0], ["Cd", "4i", 0.3706, 0, 0.6312], ["O", "4i", 0.2161, 0, 0.3262], ["O", "4i", 0.4389, 0, 0.1056]], "relaxed_in": "r²SCAN", "starting_structure": "a calculated one from the Alexandria database"}, "values": {"conductivity_W_per_m_K": 2.8, "conductivity_by_axis_W_per_m_K": {"a": 2.0, "b": 3.4, "c": 2.4}, "principal_conductivities_W_per_m_K": [1.9, 3.1, 3.4], "isotopically_pure_conductivity_W_per_m_K": 2.8, "conductivity_in_100_nm_grains_W_per_m_K": 2.1, "conductivity_by_axis_within_one_100_nm_grain_W_per_m_K": {"a": 1.4, "b": 2.6, "c": 1.6}, "frequency_below_which_heat_is_carried_in_100_nm_grains_cm-1": {"50%": 58, "90%": 230}, "percent_of_heat_by_the_lowest_three_branches_in_100_nm_grains": 62, "lattice_thermal_diffusivity_mm2_per_s": 1.4, "isochoric_heat_capacity_MJ_per_m3_K": 1.96, "heat_carriers": {"median_free_path_nm": 21, "median_speed_km_per_s": 2.2, "median_lifetime_ps": 9.7, "percent_of_heat_capacity_that_carries_half_the_heat": 1.2}, "frequency_below_which_heat_is_carried_cm-1": {"50%": 46, "90%": 177}, "percent_of_heat_by_frequency_cm-1": {"0 to 50": 54, "50 to 100": 28, "100 to 150": 6, "150 to 200": 3, "200 to 250": 2, "250 to 300": 1, "300 to 350": 2, "over 350": 3}, "percent_of_heat_by_branch": {"1": 28, "2": 22, "3": 22, "4": 3, "5": 2, "6": 2, "7 to 27": 21}, "modes_that_carry_the_most_heat": [{"branch": 1, "at": "q = (1/5, 0, −1/7)", "equivalent_wavevectors": 2, "frequency_cm-1": 11, "speed_km_per_s": 2.7, "lifetime_ps": 140, "percent_of_heat": 2.9}, {"branch": 1, "at": "q = (1/5, 1/15, −1/7)", "equivalent_wavevectors": 4, "frequency_cm-1": 17, "speed_km_per_s": 2.2, "lifetime_ps": 110, "percent_of_heat": 2.9}, {"branch": 3, "at": "q = (0, 1/15, 0)", "equivalent_wavevectors": 2, "frequency_cm-1": 25, "speed_km_per_s": 4.1, "lifetime_ps": 46, "percent_of_heat": 2.6}, {"branch": 2, "at": "q = (1/5, 1/15, −1/7)", "equivalent_wavevectors": 4, "frequency_cm-1": 20, "speed_km_per_s": 2.3, "lifetime_ps": 70, "percent_of_heat": 2.1}, {"branch": 3, "at": "q = (1/5, 0, −1/7)", "equivalent_wavevectors": 2, "frequency_cm-1": 23, "speed_km_per_s": 4.0, "lifetime_ps": 39, "percent_of_heat": 1.8}, {"branch": 3, "at": "q = (1/5, 1/15, 0)", "equivalent_wavevectors": 4, "frequency_cm-1": 37, "speed_km_per_s": 4.0, "lifetime_ps": 18, "percent_of_heat": 1.6}, {"branch": 3, "at": "q = (0, 1/15, 1/7)", "equivalent_wavevectors": 4, "frequency_cm-1": 40, "speed_km_per_s": 4.0, "lifetime_ps": 17, "percent_of_heat": 1.6}, {"branch": 2, "at": "q = (0, 0, 1/7)", "equivalent_wavevectors": 2, "frequency_cm-1": 18, "speed_km_per_s": 2.5, "lifetime_ps": 68, "percent_of_heat": 1.5}], "heat_capacity_weighted_anharmonic_linewidth_percent_of_frequency": 3.1, "cubic_forces_at_classical_thermal_displacements_percent_of_harmonic": 24, "four_phonon_percent_of_heat_carrying_phonons_scattering": 8, "tunnelling_percent_of_conductivity": 7}, "ground_state": {"method": "r²SCAN", "program": "dft", "energy_above_hull_meV_per_atom": 29, "magnetic_order": "none"}, "notes_on_the_results": {"notes": ["The direction of the lowest principal value lies 13° from a.", "The conductivity would be 10% higher without four-phonon scattering, and 1% lower in the relaxation-time approximation.", "Our own correction for the longest sound waves, which phono3py's mesh samples poorly, gives 11% of the conductivity.", "The grains' walls are taken to scatter every phonon. The conductivity in grains includes 0.20 W/(m K) of tunnelling, which was calculated again with the walls' scattering added to the modes' widths. The values by axis within one grain include tunnelling.", "Tunnelling isn't calculated again for the mean values without four-phonon scattering and with one isotope of each element, but is held at 0.20 W/(m K).", "By the fitted force constants, the lowest optical mode at Γ is 69 cm⁻¹, moving the atoms mostly along a, with 69% of its kinetic energy on Cd and 29% on Rb; and the lowest mode of the waves that double the cell, at q = (1, 0, 1/2), is 37 cm⁻¹, with 63% of its kinetic energy on Cd, 17% on O and 12% on Ca. Under 40 cm⁻¹ the fit can be off by tens of cm⁻¹, and can hide a weak instability. A mode can be low because its atoms are heavy, so these shares needn't show which atom is held most loosely.", "A separate calculation of its harmonic spectrum, by frozen waves, found no imaginary mode at its own wavevectors."]}, "run_times": {"this_property": ["Drawing of randomly displaced supercells: 2 s on 4 vCPUs (AMD EPYC).", "r²SCAN single point, 112 runs: from 6 s (45 atoms, 2×2×2 k-mesh) to 51 s (45 atoms, 3×3×3 k-mesh) on 16 vCPUs, summing to 25 min.", "r²SCAN single point, 50 runs: from 6 s (27 atoms, 2×2×2 k-mesh) to 41 s (27 atoms, 15 k-points) on 4 vCPUs, summing to 10 min.", "r²SCAN DFPT permittivity and Born charges with their ground state (9 atoms, 96 k-points, further k-points of its own for the field's response): 40 s on 16 vCPUs (Intel Xeon).", "phono3py and FourPhonon, phonon Boltzmann transport with three-phonon scattering and randomly sampled four-phonon processes, after a fit of force constants to given forces (9 atoms, 1,050 three-phonon q-points): 4.8 min on 16 vCPUs (AMD EPYC).", "Together these used 8.7 vCPU-hours."]}}